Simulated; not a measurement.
{"formula": "Rb2CeAg2Te4", "space_group": "C2/m", "property": "band gap", "method": {"name": "HSE06, without phonons or spin–orbit coupling, but for the values that name the coupling", "program": "dft", "known_error": "In our three tests on gaps that end in an empty f level, HSE06 without spin–orbit coupling lay 0 to 1.1 eV above the measured optical gap."}, "notes": ["HSE06's band edges were sought on its k-mesh, at points where the ground state's bands lie at or near their edges, and where its own levels pointed to a narrower gap. So a place that symmetry doesn't fix is usually taken from those bands, and is only rough.", "The change that spin–orbit coupling makes to the gap is from HSE06 made self-consistent with it.", "Coordinates of k are in the reciprocal axes of the conventional cell.", "The remaining notes are on the crystal's structure and ground state.", "r²SCAN leaves the 4f electron of trivalent Ce at the Fermi level, which can make an insulator a metal. A partly filled 4f shell has several states in r²SCAN, and a calculation can end in one that is up to 0.1 eV per atom above the lowest.", "The ground state's two gaps alone don't show whether spin–orbit coupling has inverted the bands."], "caution": "The crystal's structure or ground state is in some doubt; see the notes after the results.", "values": {"band_gap_eV": 0.71, "gap_type": "indirect", "valence_top_at": "Γ", "conduction_bottom_at": "near k = (0.17, 0.5, −0.17)", "least_direct_gap_eV": 1.01, "least_direct_gap_at": "zone-boundary point k = (1, 0, 0)", "band_gap_with_spin_orbit_eV": 0.61, "least_direct_gap_with_spin_orbit_eV": 0.86}, "structure": {"cell": {"a": 16.332, "b": 4.52, "c": 8.595, "beta": 109.48}, "sites": [["Rb", "4i", 0.1341, 0, 0.5713], ["Ag", "4i", 0.317, 0, 0.0128], ["Ce", "2a", 0, 0, 0], ["Te", "4i", 0.1965, 0, 0.1944], ["Te", "4i", 0.487, 0, 0.2401]], "relaxed_in": "r²SCAN+rVV10", "starting_structure": "a calculated one from the Alexandria database"}, "ground_state": {"method": "r²SCAN+rVV10", "program": "dft", "energy_above_hull_meV_per_atom": 0, "band_gap_eV": 0.21, "band_gap_with_spin_orbit_eV": 0.12, "magnetic_order": "none"}, "notes_on_the_results": {"notes": ["The remaining notes are on the crystal's structure and ground state.", "Its Ce comes out tetravalent, with no moment, which is doubtful in a compound without N, O, F or Cl: in our tests Ce was trivalent in all 30 such compounds that had a gap and a measured structure, though most of their formulas ask for that. So the real crystal, if it exists, may have moments on Ce, and then a narrower gap or none, whatever the method's usual error."]}, "run_times": {"this_property": ["HSE06 single point with band energies, 3 runs (9 atoms, bands at 3 k-points): from 49 s (16 k-points) to 4.3 min (36 k-points) on 16 vCPUs, summing to 9.3 min.", "HSE06 single point, 3 runs (9 atoms): from 86 s (36 k-points) to 2.2 min (16 k-points) on 16 vCPUs, summing to 5.7 min.", "HSE06+SOC single point with band energies, 2 runs (9 atoms, 36 k-points): 4.0 min (bands at 1 k-point) and 5.3 min (bands at 5 k-points) on 32 vCPUs (AMD EPYC).", "Together these used 8.9 vCPU-hours."]}}